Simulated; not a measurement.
{"formula": "BaAgSb", "space_group": "P-6m2", "property": "Pockels effect", "method": {"name": "r²SCAN perturbation theory for χ⁽²⁾, the Raman tensors and the Born charges, and r²SCAN+rVV10 finite displacements for the vibrations at Γ, in a clamped cell at 0 K and at low optical frequency", "program": "The DFT code, with our own scripts for combining those by Veithen, Gonze and Ghosez's formula", "known_error": "The error of these figures isn't known, since our tests against measurement counted no such run."}, "notes": ["If spin–orbit coupling, which this response leaves out, makes the real gap narrower than r²SCAN's is without it, the electrons' response is probably larger, and if it closes or inverts the gap these values don't hold.", "The remaining notes are on the crystal's structure and ground state.", "With spin–orbit coupling a gap in r²SCAN+rVV10 is usually too narrow, so it needn't be nearer the real one than the gap without."], "caution": "Some of these results are doubtful; see the notes after them.", "values": {"largest_r_pm_per_V": null, "largest_n3r_pm_per_V": null, "largest_n3r_over_the_permittivity_along_the_field_pm_per_V": null}, "structure": {"cell": {"a": 4.827, "c": 13.933}, "sites": [["Ba", "1a", 0, 0, 0], ["Ba", "2g", 0, 0, 0.3345], ["Ag", "1d", "1/3", "2/3", 0.5], ["Ag", "2i", "2/3", "1/3", 0.167], ["Sb", "1f", "2/3", "1/3", 0.5], ["Sb", "2h", "1/3", "2/3", 0.1696]], "relaxed_in": "r²SCAN+rVV10", "starting_structure": "a calculated one from the Alexandria database"}, "ground_state": {"method": "r²SCAN+rVV10", "program": "dft", "energy_above_hull_meV_per_atom": 11, "magnetic_order": "none"}, "notes_on_the_results": {"notes": ["This run failed a check, so its figures are only in these notes, as calculated, and aren't given as values. In r²SCAN+rVV10 the gap is only 0.27 eV, under our limit of 0.3 eV, below which a response of third order may be far off. In r²SCAN+rVV10 the least direct gap is only 0.59 eV, under our limit of 0.7 eV, below which a response of third order depends strongly on the gap, and may not be converged.", "The electrons' response keeps r²SCAN's own gap, which is about 0.4 eV on its k-mesh, though a mesh can miss the band edges. The cell is clamped, as above its acoustic resonances, so the part that a piezoelectric strain adds is left out.", "r in pm/V, with its electrons' and its ions' parts in brackets, and x along a and z along c: r₂₂ = +0.14 (+0.30, −0.16), and symmetry gives the rest.", "The largest coefficient for any polarisation of the light and direction of the field is 0.14 pm/V, for light polarised along a and a field at θ = 90° from z and φ = 90° from x. The clamped permittivity along that field is 19.9.", "Of that coefficient, taken as positive, the electrons give +0.30 pm/V and the ions −0.16. The ions' largest parts come from the vibrations at 148 cm⁻¹ (−0.31 pm/V, with its kinetic energy 54% on Sb and 45% on Ag) and 150 cm⁻¹ (+0.09 pm/V, with 55% on Sb and 45% on Ag).", "The electrons' refractive index n at low frequency is 3.781 for light polarised across c and 2.955 along it. A field E changes the refractive index n by −n³rE/2.", "The product n³r reaches 7.32 pm/V, for about the same light and field as r.", "The ratio of n³r to the clamped permittivity along the field reaches 0.37 pm/V, for about the same light and field as r.", "The remaining notes are on the crystal's structure and ground state.", "The crystal lies 11 meV per atom above another structure of this formula, one from the Materials Project in space group P6_3/mmc.", "In r²SCAN+rVV10, a gap as narrow as this crystal's is often half the real one, or less."]}, "run_times": {"this_property": ["r²SCAN DFPT Raman tensors and χ⁽²⁾ with their ground state (9 atoms, 50 k-points, 484-point k-mesh for the density and further k-points of its own for the field's response): 60 min on 16 vCPUs (Intel Xeon).", "r²SCAN+rVV10 finite-difference Γ-point phonons with their ground state (9 atoms, 192 k-points): 2.2 min on 16 vCPUs (AMD EPYC).", "r²SCAN DFPT permittivity and Born charges with their ground state (9 atoms, 192 k-points, 300-point k-mesh for the density and further k-points of its own for the field's response): 2.6 min on 16 vCPUs (Intel Xeon).", "Together these used 17 vCPU-hours."]}}